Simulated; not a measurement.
{"material": "a (001) superlattice of rutile TiO₂ and SnO₂, with 2 and 1 planes of cations in turn, stress-free", "wanted": "its energy against competing phases", "series": ["a (hkl) superlattice of rutile TiO₂ and SnO₂, with 2 and 1 planes of cations in turn, stress-free: the layers' plane changes", "a (001) superlattice of rutile TiO₂ and SnO₂, stress-free: the number of planes of each changes", "a (001) superlattice of rutile TiO₂ and another oxide, with 2 and 1 planes of cations in turn, stress-free: that oxide changes"], "method": "Plane-wave PAW DFT in VASP 6.6.1 (a patched build, r10), at 0 K and without spin, in a neutral periodic cell, Ti₈Sn₄O₂₄. It has a cutoff of 600 eV, mostly the GW potentials, a correction for Pulay stress, and 8 k-points, moved a quarter of a step off Γ. The learned potential PET-MAD searched for distortions from 34 shaken starts, and PBEsol relaxed its lowest 3 minima and went on from the lowest. Each functional relaxed the atoms and the lattice itself, and went on downhill wherever a vibration at Γ was unstable, alone or with a strain, whose stiffness was taken from the learned potential. So only distortions with this cell's period were tried. Each other phase has its own search and relaxations, in a cell and on a k-mesh of its own. HSE06's energies are for the r²SCAN+rVV10 structures, as PBEsol's on a fine k-mesh plus the hybrid's change from it on a coarse one.", "definitions": "A formula unit is that of the undoped host, TiO₂, with its share of any added or missing atoms. Energies have no zero-point or thermal part, and no surfaces. A cell's framework is the bonds of the cations on Ti's sites, up to 1.3 times each one's mean length. The cell counts as its phase while it keeps most of the ideal framework's bonds, gains few others, and keeps roughly its shape, so it may be tilted, distorted, or rebuilt around a dopant. Coordinations are Hoppe's effective ones. Other compounds of these elements, which weren't tried, may lie lower.", "known_errors": ["Against measurements, where the first method is judged by marks that were set beforehand.", "The enthalpy from undoped rutile to anatase, brookite and α-PbO₂-type TiO₂, in r²SCAN+rVV10, PBEsol, the LDA and HSE06: 3 changes are off by 169%, 287%, 240% and 305% of their mean size (mark 50%); the sign is right in 0, 0, 0 and 0 of 3 (mark 100%). That misses.", "No superlattice has a check against measurements.", "No energy of splitting has a check against measurements.", "In four cases, finer k-meshes moved these energies by up to 1.5 meV per formula unit (6% of that difference), and HSE06's by up to 4 meV (1% of that one).", "The learned potential slightly favours polar forms. Of the first 135 cells that were searched again from another seed, two ended lower, by 1 and 4 meV per formula unit. "], "a_formula_unit_could_split_into": {"rutile TiO₂": 0.667, "rutile SnO₂": 0.333}, "its energy over the compounds into which it could split, in meV per formula unit": {"r²SCAN+rVV10": 87.7, "PBEsol": 93.3, "LDA": 99.7, "HSE06": 86.2, "methods_agree_on_the_sign": "yes"}, "each_phase_in_r²SCAN+rVV10": {"rutile": {"space_group": "P2_1/c", "a_b_c_A": [4.643, 4.642, 3.037], "volume_per_formula_unit_A3": 32.73, "mean_bond_A_and_coordination": {"Ti": [1.959, 5.9], "Sn": [2.053, 6.0]}, "framework's_bonds": {"ideal": 72, "lost": 0, "new": 0}, "largest_shift_from_an_ideal_site_A": 0.07, "HSE06_gap_eV": 3.33}, "rutile TiO₂": {"space_group": "P4_2/mnm", "a_b_c_A": [4.584, 4.584, 2.951], "volume_per_formula_unit_A3": 31.0, "mean_bond_A_and_coordination": {"Ti": [1.954, 6.0]}, "framework's_bonds": {"ideal": 48, "lost": 0, "new": 0}, "largest_shift_from_an_ideal_site_A": 0.0, "HSE06_gap_eV": 3.4}, "rutile SnO₂": {"space_group": "P4_2/mnm", "a_b_c_A": [4.747, 4.747, 3.201], "volume_per_formula_unit_A3": 36.07, "mean_bond_A_and_coordination": {"Sn": [2.061, 6.0]}, "framework's_bonds": {"ideal": 48, "lost": 0, "new": 0}, "largest_shift_from_an_ideal_site_A": 0.01, "HSE06_gap_eV": 2.91}}, "run_times": ["a search with the learned potential PET-MAD, 3 runs (24 to 36 atoms): 56 to 111 s each on 16 vCPUs (AMD EPYC).", "PBEsol relaxation in VASP, 4 runs (36 atoms): 195 to 384 s each on 32 vCPUs (AMD EPYC).", "PBEsol forces on displaced atoms in VASP, 2 runs (36 atoms): 1,307 to 2,074 s each on 32 vCPUs (AMD EPYC).", "r²SCAN+rVV10 relaxation in VASP (36 atoms): 1,121 s on 32 vCPUs (AMD EPYC).", "PBEsol permittivity and Born charges by perturbation theory in VASP, 2 runs (36 atoms): 1,375 to 1,751 s each on 32 vCPUs (AMD EPYC).", "r²SCAN+rVV10 forces on displaced atoms in VASP, 2 runs (36 atoms): 1,255 to 1,256 s each on 32 vCPUs (AMD EPYC, Intel Xeon).", "r²SCAN+rVV10 relaxation under constant forces in VASP (36 atoms): 1,211 s on 32 vCPUs (AMD EPYC).", "r²SCAN+rVV10 levels on a fine mesh in VASP (36 atoms): 536 s on 32 vCPUs (Intel Xeon).", "PBEsol relaxation under constant forces in VASP (36 atoms): 176 s on 32 vCPUs (Intel Xeon).", "PBEsol levels on a fine mesh in VASP, 2 runs (36 atoms): 518 to 616 s each on 32 vCPUs (AMD EPYC).", "LDA relaxation in VASP (36 atoms): 775 s on 32 vCPUs (AMD EPYC).", "LDA forces on displaced atoms in VASP, 2 runs (36 atoms): 837 to 1,091 s each on 32 vCPUs (AMD EPYC).", "LDA permittivity and Born charges by perturbation theory in VASP (36 atoms): 1,136 s on 32 vCPUs (AMD EPYC).", "LDA relaxation under constant forces in VASP (36 atoms): 1,010 s on 32 vCPUs (AMD EPYC).", "LDA levels on a fine mesh in VASP (36 atoms): 513 s on 32 vCPUs (AMD EPYC).", "HSE06 single point in VASP, 3 runs (24 to 36 atoms): 648 to 1,801 s each on 32 vCPUs (AMD EPYC, Intel Xeon).", "dielectric-dependent hybrid single point in VASP (36 atoms): 1,342 s on 32 vCPUs (AMD EPYC).", "PBEsol relaxation in VASP, 6 runs (24 atoms): 154 to 585 s each on 16 vCPUs (AMD EPYC, Intel Xeon).", "PBEsol forces on displaced atoms in VASP, 9 runs (24 atoms): 512 to 931 s each on 16 vCPUs (AMD EPYC, Intel Xeon).", "r²SCAN+rVV10 relaxation in VASP, 3 runs (24 atoms): 811 to 1,492 s each on 16 vCPUs (AMD EPYC).", "PBEsol permittivity and Born charges by perturbation theory in VASP, 2 runs (24 atoms): 1,226 to 1,533 s each on 16 vCPUs (AMD EPYC).", "r²SCAN+rVV10 forces on displaced atoms in VASP, 4 runs (24 atoms): 730 to 854 s each on 16 vCPUs (Intel Xeon).", "LDA relaxation in VASP, 2 runs (24 atoms): 320 to 877 s each on 16 vCPUs (AMD EPYC).", "LDA forces on displaced atoms in VASP, 2 runs (24 atoms): 286 to 532 s each on 16 vCPUs (AMD EPYC, Intel Xeon).", "PBEsol levels on a fine mesh in VASP, 2 runs (24 atoms): 229 to 295 s each on 16 vCPUs (AMD EPYC, Intel Xeon)."]}